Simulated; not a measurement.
{"formula": "K6ZnS4", "space_group": "P6_3mc", "property": "spin–orbit splittings at the band edges", "method": {"name": "r²SCAN with spin–orbit coupling", "program": "dft", "known_error": "In our tests on 11 semiconductors with no atom heavier than tellurium, r²SCAN's split-off energies were typically 5% under the measured ones (in Carrier and Wei, arXiv:cond-mat/0403409), while its gaps are usually too narrow, and its spin splittings have had only one test against measurement (Sakano et al., arXiv:1205.3005)."}, "notes": ["The bands, and so the gap, were made self-consistent with spin–orbit coupling, with no atom moved.", "Coordinates of k are in the reciprocal axes of the conventional cell.", "The remaining notes are on the crystal's structure and ground state.", "The gap in r²SCAN+rVV10 is typically 20 to 30% too narrow, by our tests."], "values": {"r²SCAN_gap_without_the_coupling_eV": 2.42, "r²SCAN_gap_with_the_coupling_eV": 2.41, "valence_top_at": "near k = (0.08, 0, 0)", "conduction_bottom_at": "Γ", "valence_spin_splitting_meV": 6, "valence_spin_splitting_coefficient_α_eV_Å": 0.06, "conduction_spin_splitting_meV": 0, "conduction_spin_splitting_coefficient_α_eV_Å": "under 0.05"}, "structure": {"cell": {"a": 9.741, "c": 7.548}, "sites": [["K", "6c", 0.1471, 0.8529, 0], ["K", "6c", 0.4731, 0.5269, 0.3189], ["Zn", "2b", "1/3", "2/3", 0.7032], ["S", "2b", "1/3", "2/3", 0.0221], ["S", "6c", 0.1977, 0.8023, 0.6048]], "relaxed_in": "r²SCAN+rVV10", "starting_structure": "a calculated one from the Materials Project"}, "ground_state": {"method": "r²SCAN+rVV10", "program": "dft", "energy_above_hull_meV_per_atom": 0, "magnetic_order": "none"}, "notes_on_the_results": {"notes": ["Without the coupling, neither edge is a threefold level that lies clear of the other bands, so no split-off energy is given.", "Spins at the valence edge: the band's two branches lie 6.2 meV apart. The edge lies 0.062 Å⁻¹ from Γ, where time reversal makes them meet, and 2.0 meV higher than the band there. Near Γ they part by 2αk, with a linear coefficient α of 0.06 eV Å across [0 0 1] and next to nothing along it. The spins circle round the point at right angles to k, in Rashba's pattern. Their component along any one axis makes up at most 50% of their squared length, with each direction of k weighted by its splitting squared. Rashba's pattern makes up 100% of the spins' squared length, with the same weights.", "Spins at the conduction edge: the band's two branches lie within 1 meV of each other. Near Γ they have no splitting that is linear in k, or one with a coefficient under 0.05 eV Å."]}, "run_times": {"this_property": ["r²SCAN single point, 2 runs (22 atoms): 26 s (3×3×3 k-mesh) and 37 s (80 k-points) on 4 vCPUs (Intel Xeon).", "r²SCAN single point with band energies (22 atoms, 3×3×3 k-mesh, bands at 40 k-points): 13 s on 16 vCPUs (Intel Xeon).", "r²SCAN single point with band energies (22 atoms, 3×3×3 k-mesh, bands at 4 k-points): 29 s on 4 vCPUs (Intel Xeon).", "r²SCAN+SOC single point with band energies (22 atoms, 3×3×3 k-mesh, with a search for the band edges over many further k-points): 2.9 min on 16 vCPUs (Intel Xeon).", "Together these used 56 vCPU-minutes."]}}